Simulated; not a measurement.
{"formula": "MgHfCuAu", "space_group": "F-43m", "property": "Bader charges", "method": {"name": "r²SCAN, with Bader's analysis of the density", "program": "our DFT code", "known_error": "In our tests on over 100 crystals, our DFT code's and VASP's mean charges of an element differed by 0.01 e in the median, and by about 0.3 e at most, in perchlorates, where our DFT code's match a calculation with all the electrons."}, "notes": ["A Bader charge is not an oxidation state: in a salt it's usually smaller, and in an alloy it also counts how the atoms share the space.", "Our own script averages the atoms' charges, and gives any maximum of the density on a bond between two like atoms of a non-metal or metalloid to those atoms.", "Electrons between the atoms, as in an electride, count as an atom's unless the density has a maximum there.", "The values leave out spin–orbit coupling."], "values": {"mean_charges_e": {"Mg": 1.59, "Hf": 1.61, "Cu": -1.01, "Au": -2.19}, "mean_basin_volumes_Å3": {"Mg": 5.6, "Hf": 14.6, "Cu": 19.4, "Au": 28.8}}, "structure": {"cell": {"a": 6.49}, "sites": [["Mg", "4a", 0, 0, 0], ["Hf", "4b", 0.5, 0.5, 0.5], ["Cu", "4c", 0.25, 0.25, 0.25], ["Au", "4d", 0.75, 0.75, 0.75]], "relaxed_in": "r²SCAN", "starting_structure": "a calculated one from the Alexandria database"}, "ground_state": {"method": "r²SCAN", "program": "our DFT code", "energy_above_hull_meV_per_atom": 33, "magnetic_order": "none"}, "run_times": {"this_property": ["Our DFT code, r²SCAN single point with Bader charges (4 atoms, 15×15×15 k-mesh): 17 s on 4 vCPUs (AMD EPYC)."]}}